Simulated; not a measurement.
{"formula": "RbTlPuSe3", "space_group": "P2_1/m", "property": "band gap", "method": {"name": "HSE06, without phonons or spin–orbit coupling", "program": "dft", "known_error": "We have no test on such magnets, and in our tests on four magnetic dioxides of actinides HSE06 missed the measured gap by 0.3 eV on average."}, "notes": ["Whether the gap is direct is judged in the zone of the magnetic cell, which is twice as large as the crystal's primitive cell and folds its bands.", "Spin–orbit coupling, which is left out, splits a partly filled f shell, and may change this gap markedly.", "The remaining notes are on the crystal's structure and ground state.", "A partly filled 5f shell has several states in r²SCAN, and a calculation can end in one that is up to 0.1 eV per atom above the lowest, with another gap and another ranking of the magnetic orders.", "r²SCAN puts the filled 5f levels of plutonium too high and the empty ones too low, so the real gap may be much wider than r²SCAN's.", "r²SCAN+rVV10 can choose the wrong magnetic order, or give one to a crystal that really has none."], "caution": "The crystal's structure or ground state is in some doubt; see the notes after the results.", "structure": {"cell": {"a": 8.485, "b": 4.304, "c": 10.441, "beta": 95.08}, "sites": [["Rb", "2e", 0.0901, 0.25, 0.1802], ["Tl", "2e", 0.7542, 0.25, 0.5052], ["Pu", "2e", 0.4125, 0.25, 0.8315], ["Se", "2e", 0.1392, 0.25, 0.6763], ["Se", "2e", 0.4708, 0.25, 0.3072], ["Se", "2e", 0.6968, 0.25, 0.0105]], "relaxed_in": "r²SCAN+rVV10", "starting_structure": "a calculated one from the Alexandria database"}, "values": {"band_gap_eV": 0.81, "gap_type": "indirect", "least_direct_gap_eV": 0.91, "band_gap_with_spin_orbit_eV": null}, "ground_state": {"method": "r²SCAN+rVV10", "program": "dft", "energy_above_hull_meV_per_atom": 31, "band_gap_eV": 0.37, "band_gap_with_spin_orbit_eV": 0.3, "magnetic_order": "antiferromagnetic"}, "notes_on_the_results": {"notes": ["HSE06 with spin–orbit coupling isn't set up here for magnets. The change that the coupling makes in r²SCAN+rVV10 would leave a gap of 0.74 eV, but what it does to this partly filled shell there needn't hold in HSE06.", "The remaining notes are on the crystal's structure and ground state.", "The ground state's moments on plutonium are the spins alone, without the orbital moments that spin–orbit coupling brings. The real moments on plutonium, and their order, may be quite different, or they may vanish.", "The ground state's band edges weren't searched for again with spin–orbit coupling, so its gap with that may be too wide."]}, "run_times": {"this_property": ["HSE06 single point with band energies, 2 runs (24 atoms, 15 k-points, bands at 12 k-points, spin-polarised): 34 to 38 min each on 32 vCPUs (Intel Xeon).", "PBEsol+U single point, 2 runs (24 atoms, 4 k-points, spin-polarised): 44 to 69 s each on 4 vCPUs (Intel Xeon).", "PBEsol+U search for the lowest filling of the orbitals (24 atoms, 4 k-points, spin-polarised, light settings): 2.9 min on 4 vCPUs (Intel Xeon).", "Together these used 39 vCPU-hours."]}}